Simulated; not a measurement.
{"formula": "Ag4ZrSe4", "space_group": "I-42m", "property": "Seebeck coefficient against doping and temperature", "of": {"carriers": "holes"}, "method": {"name": "Boltzmann equation at a constant relaxation time, on r²SCAN's bands with spin–orbit coupling and without rVV10", "program": "The DFT code and BoltzTraP2 26.3.1", "known_error": "In our only tests with gaps over 1 eV in r²SCAN, on three oxides and TiCoSb, whose gaps reach 2.2 eV, it fell short of all 14 measured coefficients, typically by a third."}, "notes": ["BoltzTraP2 interpolated the bands from 121 k-points that symmetry leaves distinct, and misses further points near the edges by about 3 meV.", "Each mass is that of one parabolic band with as many holes and the same conductivity or Seebeck coefficient.", "The values without an axis are for grains of all orientations side by side.", "While one sign of carrier conducts, the coefficient depends on how the relaxation time changes with energy, and not on its length. The second set of values has scattering in proportion to the density of states, which in doped crystals missed measurements by more, nearly always falling short, and sometimes had the wrong sign.", "The highest power factor is sought among the dopings of 10¹⁷ to 10²¹ per cm³ that give the coefficient the carriers' own sign, and leave the Fermi level within 0.5 eV of the gap.", "Doping only moves the Fermi level in the static crystal's bands, which is crude at 10²¹ per cm³. Phonon drag and polarons are left out, and whether the crystal can be so doped or so heated isn't calculated.", "The remaining notes are on the crystal's structure and ground state.", "r²SCAN+rVV10 puts Cu's and Ag's filled d levels too high, so such a compound's gap is typically 0.6 to 1.1 eV too narrow, and can close."], "caution": "Some of these results are doubtful; see the notes after them.", "values": {"net_doping_per_cm3": [1e+18, 1e+19, 1e+20, 1e+21], "seebeck_coefficient_microvolt_per_K": {"300 K": [594, 397, 216, 85], "600 K": [706, 508, 314, 139], "900 K": [753, 560, 363, 174]}, "seebeck_coefficient_with_scattering_by_density_of_states_microvolt_per_K": {"300 K": [493, 298, 132, 39], "600 K": [620, 423, 233, 79], "900 K": [585, 487, 293, 116]}, "seebeck_coefficient_by_axis_microvolt_per_K": {"a": {"300 K": [595, 398, 215, 77], "600 K": [700, 502, 307, 130], "900 K": [747, 553, 356, 168]}, "c": {"300 K": [580, 386, 221, 143], "600 K": [756, 558, 366, 185], "900 K": [787, 600, 402, 204]}}, "conductivity_over_relaxation_time_1e18_per_ohm_m_s": {"300 K": [0.022, 0.21, 2.0, 16], "600 K": [0.017, 0.17, 1.6, 14], "900 K": [0.014, 0.14, 1.3, 12]}, "conductivity_over_relaxation_time_by_axis_1e18_per_ohm_m_s": {"a": {"300 K": [0.029, 0.29, 2.7, 21], "600 K": [0.022, 0.22, 2.2, 18], "900 K": [0.018, 0.17, 1.7, 15]}, "c": {"300 K": [0.0063, 0.061, 0.52, 5.8], "600 K": [0.0059, 0.059, 0.59, 6.6], "900 K": [0.0061, 0.06, 0.6, 6.2]}}, "undoped_seebeck_coefficient_microvolt_per_K": {"900 K": -506}, "undoped_seebeck_coefficient_with_scattering_by_density_of_states_microvolt_per_K": {"900 K": -750}, "undoped_seebeck_coefficient_by_axis_microvolt_per_K": {"a": {"900 K": -460}, "c": {"900 K": -639}}, "undoped_conductivity_over_relaxation_time_1e18_per_ohm_m_s": {"900 K": 0.002}, "undoped_conductivity_over_relaxation_time_by_axis_1e18_per_ohm_m_s": {"a": {"900 K": 0.0022}, "c": {"900 K": 0.0015}}, "undoped_carriers_of_each_sign_per_cm3": {"900 K": 2.5e+16}, "fermi_level_below_the_valence_band_top_eV": {"300 K": [-0.11, -0.05, 0.02, 0.13], "600 K": [-0.29, -0.17, -0.05, 0.11], "900 K": [-0.5, -0.32, -0.14, 0.07]}, "conductivity_mass_in_electron_masses": {"300 K": [1.3, 1.3, 1.4, 1.8], "600 K": [1.7, 1.7, 1.7, 2.0], "900 K": [2.1, 2.1, 2.1, 2.3]}, "seebeck_mass_in_electron_masses": {"300 K": [2.2, 2.2, 2.4, 3.0], "600 K": [2.6, 2.6, 2.6, 2.7], "900 K": [2.6, 2.6, 2.6, 2.5]}, "highest_power_factor_over_relaxation_time_1e10_W_per_m_K2_s": {"300 K": 12, "600 K": 28, "900 K": 36}, "doping_at_that_power_factor_per_cm3": {"300 K": 7e+20, "600 K": 8e+20, "900 K": 1e+21}, "seebeck_coefficient_at_that_power_factor_microvolt_per_K": {"300 K": 101, "600 K": 155, "900 K": 177}, "gap_of_these_bands_eV": 1.34}, "structure": {"cell": {"a": 6.235, "c": 11.824}, "sites": [["Ag", "4c", 0, 0.5, 0], ["Ag", "4e", 0, 0, 0.2642], ["Zr", "2a", 0, 0, 0], ["Se", "8i", 0.2375, 0.2375, 0.1251]], "relaxed_in": "r²SCAN+rVV10", "starting_structure": "a calculated one from the Alexandria database"}, "ground_state": {"method": "r²SCAN+rVV10", "program": "dft", "energy_above_hull_meV_per_atom": 80, "magnetic_order": "none"}, "notes_on_the_results": {"notes": ["The bands have a gap of 1.34 eV, against a gap of 1.38 eV without spin–orbit coupling.", "Within 0.3 eV of their top, the valence bands have maxima at a point near k = (0.46, 0.44, 0.01) (4 valleys, in one spin–orbit branch) and at the zone-boundary point k = (0.5, 0.5, 0) (2 valleys, in one spin–orbit branch, 0.11 eV lower). Here k is in the reciprocal axes of the conventional cell. Valleys with a barrier of under 15 meV between them count as one. Where the coupling parts the spins, a valley that is named for a point may lie beside it.", "At 900 K and light doping, the undoped crystal's own electrons and holes shrink the second set's values, which then hang on the gap.", "The undoped values hang on the gap, and the coefficient above all on the assumption that electrons and holes have the same relaxation time. At 900 K they hold only for a perfect crystal, since a real one's defects can outnumber so few carriers. At 300 and 600 K the gap is too wide for the sums to give them."]}, "run_times": {"this_property": ["r²SCAN single point, 2 runs (9 atoms): 7 s (36 k-points) and 15 s (200 k-points) on 4 vCPUs (AMD EPYC).", "r²SCAN single point with band energies, 3 runs (9 atoms, 36 k-points): from 10 s (bands at 14 k-points) to 18 s (bands at 50 k-points) on 4 vCPUs (AMD EPYC), summing to 40 s.", "r²SCAN+SOC single point with band energies, 3 runs (9 atoms, 36 k-points): from 32 s (bands at 32 k-points) to 70 s (bands at 102 k-points) on 16 vCPUs (Intel Xeon), summing to 2.4 min.", "BoltzTraP2, band interpolation and Boltzmann transport (9 atoms, 16 bands, 121 irreducible k-points): 6 s on 4 vCPUs (AMD EPYC).", "BoltzTraP2, band interpolation and search for valleys (9 atoms, 16 bands, 121 irreducible k-points): 3 s on 4 vCPUs (AMD EPYC).", "Together these used 43 vCPU-minutes."]}}